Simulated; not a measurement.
{"conductor": "W (bcc)", "boundary": "Σ5 (310)[001] symmetric tilt boundary", "disorientation_deg": 36.9, "guest": "Ag", "series": ["The resistance that guests add to the Σ5 (310)[001] symmetric tilt boundary of W (bcc)", "The resistance that Ag adds to conductors' grain boundaries"], "method": "Landauer transmission at zero bias between two semi-infinite perfect crystals, from plane-wave PAW DFT in our DFT code, in r²SCAN, PBEsol, LAK (the meta-GGA of Lebeda, Aschebrock and Kümmel) and PBEsol+SOC (with spin–orbit coupling), all on one structure. The junction's potential comes from a slab of 49 atoms, with about 15 Å or more of each crystal, k-points that span 38 Å or more, a Gaussian smearing of 0.1 eV and no search for lower electronic states. Each crystal's potential comes from a bulk run of its own. The plane waves fade out smoothly around 420 eV in r²SCAN, 330 eV in PBEsol, 570 eV in LAK and 330 eV in PBEsol+SOC. The conductance per area, G, is averaged over the electrons' energies at 300 K, with the atoms at rest, and is summed over 1,989 inequivalent k-points in r²SCAN, which the program refined. With G₁ and G₂ the perfect crystals' ballistic conductances, the specific resistance is 1/G − (1/G₁ + 1/G₂)/2, a formula that takes the arriving electrons' directions to be randomised. 1 fΩ m² is 10⁻¹⁵ Ω m². Those sizes and methods are of the cell with 6.3 guests per nm². The clean boundary has the same cutoffs, in its own repeat.", "structure_found_by": "The clean boundary is flat, ordered and at 0 K. 2,115 trials on interatomic potentials, ranked by the learned potential PET-MAD, proposed its forms. r²SCAN relaxed the best in a periodic bicrystal, whose boundaries are about 13 Å apart, and this is the lowest that ended soundly, or the simplest that ties with it. It was then set between two perfect crystals at r²SCAN's lattice, which were held at the offset of that bicrystal's grains, and r²SCAN relaxed the 19 Å between them again, in a slab with about 7 Å or more of each. At 1.26 guests per nm², a learned potential proposed the guest's sites, r²SCAN relaxed 4 of them, and the lowest sound one was taken. Each denser cell starts from that site in a smaller repeat, with no new search, so it needn't be the lowest form at its coverage, and whether it would form wasn't calculated. Every cell was relaxed as a bicrystal with guests at one of its two boundaries, whose grains could part and slide, and then between perfect crystals as the clean one was. The guests are an ordered array, and not a random one. The dilute guest had no moment over 0.1 μB, so no cell has spin.", "tests": "On 15 ordered grain boundaries in 11 conductors, 25 Å of each crystal in the slab changed the resistance by at most 0.5%. Relaxing a region about 10 Å thicker around each of those boundaries changed its resistance by at most 2%. As a second code, SIESTA with TBtrans repeated 200 of our smaller ordered boundaries in PBEsol, on the same structures and by the same formula. Of those, 95 had a guest, and 183 were drawn at random. It gave no result on 2 more. Our DFT code's whole resistance differed from SIESTA's by a median 1.3%, and by at most 20%. In seven null tests, in which the guest was the host's own atom in a shaken supercell, the resistance came within 1.5% of the clean boundary's, and our margin for a real change is twice that. Without the refined run, what the guests add in the main method moved by a median 0.2% of the clean boundary's resistance, and by at most 3%, in 51 cells of 19 cases. A null test at copper's coherent twin was then 3.6% off, so without that run the margin is 7% at a boundary that reflects under a tenth.", "lab_check": "We found no usable measurement of what a known amount of an impurity adds to a boundary's resistance. On elemental metals' clean boundaries this method missed its lab check, as in earlier studies, since real polycrystals resisted up to several times as much.", "the_dilute_site": {"about": "In r²SCAN, PBEsol and RPBE, on r²SCAN's structures, scaled to each method's lattice, at a fixed length and at 0 K. A negative energy favours the boundary over the guest's lowest site in the bulk. In 20 tests, twice the area moved such an energy by about 0.04 eV on average (3 to 6% of the mean size), and by 0.2 eV at most. The lab check above isn't of these energies.", "sort": "in place of W", "distance_from_the_boundary's_plane_A": 1.23, "segregation_energy_eV": {"r²SCAN": -0.87, "PBEsol": -0.84, "RPBE": -0.8}}, "by_coverage": [{"guests_per_nm2": 1.26, "guests'_spacing_along_their_rows_and_between_those_A": [9.4, 8.5], "doubts": ["Some of these results are doubtful; see the notes after them."], "results": {"r²SCAN": {"specific_resistance_fOhm_m2": 1.38, "conductance_per_fOhm_m2": 0.3956, "perfect_crystal's_ballistic_conductance_per_fOhm_m2": 0.87, "percent_of_channels_reflected": 54.5, "program's_estimate_of_the_k_sum's_error_in_the_conductance_percent": 0.7}, "PBEsol": {"specific_resistance_fOhm_m2": 1.24, "conductance_per_fOhm_m2": 0.437, "perfect_crystal's_ballistic_conductance_per_fOhm_m2": 0.952, "percent_of_channels_reflected": 54.1, "program's_estimate_of_the_k_sum's_error_in_the_conductance_percent": 0.7}, "LAK": {"specific_resistance_fOhm_m2": 1.64, "conductance_per_fOhm_m2": 0.3394, "perfect_crystal's_ballistic_conductance_per_fOhm_m2": 0.765, "percent_of_channels_reflected": 55.6, "program's_estimate_of_the_k_sum's_error_in_the_conductance_percent": 0.8}, "PBEsol+SOC": {"specific_resistance_fOhm_m2": 1.53, "conductance_per_fOhm_m2": 0.3617, "perfect_crystal's_ballistic_conductance_per_fOhm_m2": 0.807, "percent_of_channels_reflected": 55.2, "program's_estimate_of_the_k_sum's_error_in_the_conductance_percent": 0.8}}, "clean_boundary's_specific_resistance_fOhm_m2": {"r²SCAN": 1.13, "PBEsol": 1.03, "LAK": 1.28, "PBEsol+SOC": 1.24}, "added_resistance_fOhm_m2": {"r²SCAN": 0.24, "PBEsol": 0.21, "LAK": 0.35, "PBEsol+SOC": 0.29}, "added_as_percent_of_the_clean": {"r²SCAN": 22, "PBEsol": 20, "LAK": 28, "PBEsol+SOC": 23}, "agreement": "All 4 methods with a value have it raise the resistance, by 20% to 28%.", "in_r²SCAN": {"guest's_neighbours_within_1.25_times_its_shortest_bonds_A": {"W": [2.59, 2.73, 2.74, 2.75, 2.79, 2.86, 3.05, 3.08, 3.08, 3.09, 3.23, 3.25]}, "widening_over_the_clean_boundary_A": 0.02, "grains'_slide_from_the_start_A": 0.04, "largest_change_in_a_distance_under_3.5_A_from_the_start_A": 0.02, "guest's_Bader_charge_e": -0.56}, "notes_on_the_results": {"doubts": ["In r²SCAN and PBEsol and LAK and PBEsol+SOC this cell or the clean one lacks the second, refined self-consistent run, so their difference is less sure."]}}, {"guests_per_nm2": 3.15, "guests'_spacing_along_their_rows_and_between_those_A": [5.3, 6.0], "doubts": ["Some of these results are doubtful; see the notes after them."], "results": {"r²SCAN": {"specific_resistance_fOhm_m2": 1.61, "conductance_per_fOhm_m2": 0.3623, "perfect_crystal's_ballistic_conductance_per_fOhm_m2": 0.871, "percent_of_channels_reflected": 58.4, "program's_estimate_of_the_k_sum's_error_in_the_conductance_percent": 0.8}, "PBEsol": {"specific_resistance_fOhm_m2": 1.47, "conductance_per_fOhm_m2": 0.3971, "perfect_crystal's_ballistic_conductance_per_fOhm_m2": 0.952, "percent_of_channels_reflected": 58.3, "program's_estimate_of_the_k_sum's_error_in_the_conductance_percent": 0.8}, "LAK": {"specific_resistance_fOhm_m2": 1.98, "conductance_per_fOhm_m2": 0.3043, "perfect_crystal's_ballistic_conductance_per_fOhm_m2": 0.767, "percent_of_channels_reflected": 60.3, "program's_estimate_of_the_k_sum's_error_in_the_conductance_percent": 0.8}, "PBEsol+SOC": {"specific_resistance_fOhm_m2": 1.71, "conductance_per_fOhm_m2": 0.3388, "perfect_crystal's_ballistic_conductance_per_fOhm_m2": 0.807, "percent_of_channels_reflected": 58.0, "program's_estimate_of_the_k_sum's_error_in_the_conductance_percent": 0.8}}, "clean_boundary's_specific_resistance_fOhm_m2": {"r²SCAN": 1.13, "PBEsol": 1.03, "LAK": 1.28, "PBEsol+SOC": 1.24}, "added_resistance_fOhm_m2": {"r²SCAN": 0.48, "PBEsol": 0.44, "LAK": 0.7, "PBEsol+SOC": 0.47}, "added_as_percent_of_the_clean": {"r²SCAN": 42, "PBEsol": 43, "LAK": 54, "PBEsol+SOC": 38}, "agreement": "All 4 methods with a value have it raise the resistance, by 38% to 54%.", "in_r²SCAN": {"guest's_neighbours_within_1.25_times_its_shortest_bonds_A": {"W": [2.59, 2.72, 2.76, 2.76, 2.79, 2.91, 3.05, 3.07, 3.1, 3.11, 3.19, 3.23]}, "widening_over_the_clean_boundary_A": 0.04, "grains'_slide_from_the_start_A": 0.2, "largest_change_in_a_distance_under_3.5_A_from_the_start_A": 0.1, "guest's_Bader_charge_e": -0.52}, "notes_on_the_results": {"doubts": ["In r²SCAN and PBEsol and LAK and PBEsol+SOC this cell or the clean one lacks the second, refined self-consistent run, so their difference is less sure."]}}, {"guests_per_nm2": 6.3, "guests'_spacing_along_their_rows_and_between_those_A": [3.2, 5.0], "doubts": ["Some of these results are doubtful; see the notes after them."], "results": {"r²SCAN": {"specific_resistance_fOhm_m2": 2.06, "conductance_per_fOhm_m2": 0.312, "perfect_crystal's_ballistic_conductance_per_fOhm_m2": 0.87, "percent_of_channels_reflected": 64.2, "program's_estimate_of_the_k_sum's_error_in_the_conductance_percent": 0.7}, "PBEsol": {"specific_resistance_fOhm_m2": 1.84, "conductance_per_fOhm_m2": 0.3454, "perfect_crystal's_ballistic_conductance_per_fOhm_m2": 0.95, "percent_of_channels_reflected": 63.7, "program's_estimate_of_the_k_sum's_error_in_the_conductance_percent": 0.7}, "LAK": {"specific_resistance_fOhm_m2": 2.45, "conductance_per_fOhm_m2": 0.2663, "perfect_crystal's_ballistic_conductance_per_fOhm_m2": 0.766, "percent_of_channels_reflected": 65.2, "program's_estimate_of_the_k_sum's_error_in_the_conductance_percent": 0.7}, "PBEsol+SOC": {"specific_resistance_fOhm_m2": 2.17, "conductance_per_fOhm_m2": 0.2932, "perfect_crystal's_ballistic_conductance_per_fOhm_m2": 0.807, "percent_of_channels_reflected": 63.7, "program's_estimate_of_the_k_sum's_error_in_the_conductance_percent": 0.8}}, "clean_boundary's_specific_resistance_fOhm_m2": {"r²SCAN": 1.13, "PBEsol": 1.03, "LAK": 1.28, "PBEsol+SOC": 1.24}, "added_resistance_fOhm_m2": {"r²SCAN": 0.92, "PBEsol": 0.82, "LAK": 1.16, "PBEsol+SOC": 0.93}, "added_as_percent_of_the_clean": {"r²SCAN": 81, "PBEsol": 79, "LAK": 91, "PBEsol+SOC": 75}, "agreement": "All 4 methods with a value have it raise the resistance, by 75% to 91%.", "in_r²SCAN": {"guest's_neighbours_within_1.25_times_its_shortest_bonds_A": {"W": [2.59, 2.74, 2.74, 2.8, 2.81, 3.0, 3.06, 3.09, 3.12, 3.14], "Ag": [3.17, 3.17]}, "widening_over_the_clean_boundary_A": 0.07, "grains'_slide_from_the_start_A": 0.63, "largest_change_in_a_distance_under_3.5_A_from_the_start_A": 0.29, "guest's_Bader_charge_e": -0.48}, "notes_on_the_results": {"doubts": ["From its start at the searched site the grains slid by 0.6 Å, and neighbours' distances changed by up to 0.3 Å. So the boundary has changed its form, and the added resistance includes that.", "In r²SCAN and PBEsol and LAK and PBEsol+SOC this cell or the clean one lacks the second, refined self-consistent run, so their difference is less sure."]}}], "the_boundary": {"about": "In r²SCAN, for the clean boundary in the periodic bicrystal. A bond joins atoms within 3.83 Å. An atom is disturbed if its neighbours lie, as a root mean square, over a tenth of the shortest bond from their places in either grain.", "lattice_constants_A": [3.169, 3.169, 3.169], "energy_J_m2": 2.387, "excess_volume_A3_per_A2": 0.31, "repeat's_area_A2": 15.9, "the_boundary's_plane_is": "no mirror or glide plane", "disturbed_atoms_per_nm2": 31.5, "net_bonds_missing_per_nm2": 12.6, "shortest_distances_A": {"bicrystal": {"W–W": 2.57}, "bulk": {"W–W": 2.74}}}, "structure_at_6.3_guests_per_nm2": {"guest's_place_among_the_atoms_between_counted_from_0": 8, "repeat_in_the_plane_A": [[3.169, 0.0, 0.0], [1.5845, 5.0106, 0.0]], "lower_crystal": {"fills_the_heights_below_A": 3.662, "vectors_A": [[3.169, 0.0, 0.0], [-1.5845, 5.0106, 0.0], [-1.5845, 2.0042, 1.0021]], "atoms_A": [["W", 3.462, 3.506, 7.169]]}, "atoms_between_A": [["W", 3.462, 2.503, 4.157], ["W", 1.877, 4.506, 5.167], ["W", 1.876, 1.502, 6.164], ["W", 3.461, 3.489, 7.166], ["W", 0.291, 0.507, 8.16], ["W", 1.875, 2.507, 9.194], ["W", 3.458, 4.532, 10.104], ["W", 3.456, 1.361, 11.214], ["Ag", 1.875, 3.502, 12.087], ["W", 1.856, 0.776, 13.533], ["W", 1.845, 3.741, 14.665], ["W", 3.431, 1.759, 15.545], ["W", 3.43, 4.757, 16.588], ["W", 1.845, 2.737, 17.601], ["W", 0.26, 0.75, 18.58], ["W", 3.429, 3.755, 19.587], ["W", 1.844, 1.748, 20.594], ["W", 1.844, 4.756, 21.592], ["W", 3.428, 2.754, 22.597]], "upper_crystal": {"fills_the_heights_above_A": 23.098, "vectors_A": [[-3.169, 0.0, 0.0], [1.5845, -5.0106, 0.0], [1.5845, -2.0042, 1.0021]], "atoms_A": [["W", 3.428, 3.756, 19.591]]}}, "run_times": ["r²SCAN relaxation between two leads, in our DFT code, 2 runs (33 atoms): 33 to 74 s each on 16 vCPUs (AMD EPYC, AMD EPYC 9755).", "r²SCAN relaxation of a bicrystal and its third vector, in our DFT code, 2 runs (130 atoms): 13 to 16 s each on one H100.", "r²SCAN relaxation between two leads, in our DFT code, 2 runs (66 to 165 atoms): 140 to 390 s each on 32 vCPUs (AMD EPYC, Intel Xeon).", "r²SCAN transmission in our DFT code, 2 runs (98 to 245 atoms): 102 to 402 s each on one H100.", "PBEsol transmission in our DFT code, 2 runs (98 to 245 atoms): 123 to 512 s each on one H100.", "LAK transmission in our DFT code, 2 runs (98 to 245 atoms): 140 to 639 s each on one H100.", "PBEsol+SOC transmission in our DFT code, 4 runs (49 to 245 atoms): 234 to 3,044 s each on one H100.", "r²SCAN transmission in our DFT code, 2 runs (49 atoms): 2,069 to 3,304 s each on 16 vCPUs (Intel Xeon).", "PBEsol transmission in our DFT code, 2 runs (49 atoms): 1,365 to 2,254 s each on 16 vCPUs (Intel Xeon, Intel Xeon 6975P-C).", "LAK transmission in our DFT code, 2 runs (49 atoms): 1,812 to 2,109 s each on 16 vCPUs (AMD EPYC 9755).", "r²SCAN relaxation of a bicrystal and its third vector, in our DFT code, 4 runs (26 to 52 atoms): 27 to 103 s each on 16 vCPUs (AMD EPYC 9755, Intel Xeon 6975P-C)."]}